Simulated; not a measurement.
{"formula": "Ge2Se3S", "space_group": "Cm", "property": "a calculation that gave no result", "of": {"calculation": "band gap's change with temperature"}, "method": {"name": "the non-adiabatic theory of Allen, Heine and Cardona, with r²SCAN's electrons and harmonic phonons from displaced atoms in a supercell", "program": "VASP 6.6.1, and our DFT code for the ground state and the response to a field"}, "notes": ["The remaining notes are on the crystal's structure and ground state.", "The gap in r²SCAN+rVV10 is typically 20 to 30% too narrow, by our tests."], "structure": {"cell": {"a": 10.997, "b": 6.062, "c": 6.196, "beta": 124.58}, "sites": [["Ge", "4b", 0, 0.2476, 0], ["Se", "2a", 0.1346, 0, 0.355], ["Se", "2a", 0.3659, 0, 0.081], ["Se", "2a", 0.6286, 0, 0.9065], ["S", "2a", 0.8751, 0, 0.6771]], "relaxed_in": "r²SCAN+rVV10", "starting_structure": "a calculated one from the Open Quantum Materials Database"}, "ground_state": {"method": "r²SCAN+rVV10", "program": "our DFT code", "energy_above_hull_meV_per_atom": 43, "magnetic_order": "none"}, "notes_on_the_results": {"notes": ["In r²SCAN it has a phonon of next to no energy away from Γ, so there are no harmonic vibrations to average over. So soft a mode depends on the functional and the meshes, and needn't mean that the crystal distorts. That phonon's wave vector is (0, 0, 0.5), in the reciprocal axes of the cell that is given.", "The vibrations are calculated without rVV10, in the cell that was relaxed with it, so this may come from the calculation and not from the crystal."]}, "run_times": {"this_calculation": ["Our DFT code, r²SCAN single point (6 atoms, 5×5×5 k-mesh): 12 s on 4 vCPUs (Intel Xeon).", "Our DFT code, r²SCAN DFPT permittivity and Born charges with their ground state (6 atoms, 5×5×5 k-mesh, further k-points of its own for the field's response): 20 s on 16 vCPUs (AMD EPYC).", "The learned potential PET-OMAD, relaxation, and quasi-harmonic phonons in supercells (6-atom unit cell): 2.4 min on 4 vCPUs (AMD EPYC)."]}}